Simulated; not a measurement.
{"formula": "Nb3SeBr7", "space_group": "P3m1", "property": "electric field gradients and quadrupole couplings", "method": {"name": "r²SCAN+rVV10", "program": "dft", "known_error": "In our tests on 74 crystals, 83 quadrupole couplings of various elements lay typically 10% from the measured ones, and within 25% four times in five, though small ones can be far off."}, "notes": ["The gradients are for atoms at rest. Vzz is the tensor's principal value of largest size. A coupling is the size of eQVzz/h, for the isotope's tabulated quadrupole moment Q (Stone, IAEA, INDC(NDS)-0833, 2021). A site's number counts its element's sites in the structure's order."], "caution": "Some of these results are doubtful; see the notes after them.", "structure": {"cell": {"a": 7.137, "c": 6.431}, "sites": [["Nb", "3d", 0.1356, 0.8644, 0], ["Se", "1a", 0, 0, 0.2918], ["Br", "1b", "1/3", "2/3", 0.7791], ["Br", "3d", 0.5013, 0.4987, 0.2234], ["Br", "3d", 0.8308, 0.1692, 0.738]], "relaxed_in": "r²SCAN+rVV10", "starting_structure": "a calculated one, made by putting other elements into a structure from the Materials Project or the Crystallography Open Database and relaxing it with the learned potential PET-OMat"}, "values": {"sites": {"Nb": {"Vzz_1e21_V_per_m2": -9.59, "asymmetry": 0.03, "isotope": "93Nb", "quadrupole_coupling_size_MHz": 74.2, "highest_NQR_line_MHz": 12.4}, "Se": {"Vzz_1e21_V_per_m2": -2.23, "asymmetry": 0.0}, "Br1": {"Vzz_1e21_V_per_m2": -8.2, "asymmetry": 0.0, "Vzz_axis": "along c", "isotope": "79Br", "quadrupole_coupling_size_MHz": 61.2, "highest_NQR_line_MHz": 30.6}, "Br2": {"Vzz_1e21_V_per_m2": 17.6, "asymmetry": 0.97, "Vzz_axis": "at right angles to c", "isotope": "79Br", "quadrupole_coupling_size_MHz": 132, "highest_NQR_line_MHz": 75.4}, "Br3": {"Vzz_1e21_V_per_m2": -11.9, "asymmetry": 0.57, "Vzz_axis": "at 89° to its shortest bond (to Nb)", "isotope": "79Br", "quadrupole_coupling_size_MHz": 89.2, "highest_NQR_line_MHz": 47.0}}}, "ground_state": {"method": "r²SCAN+rVV10", "program": "dft", "energy_above_hull_meV_per_atom": 0, "magnetic_order": "none"}, "notes_on_the_results": {"notes": ["By Löwdin's projections, Br1's p orbital along the axis of Vzz holds 1.83 electrons, and the two across it 1.76 each on average; Br2's p orbital along the axis of Vzz holds 1.67 electrons, and the two across it 1.83 each on average; Br3's p orbital along the axis of Vzz holds 1.79 electrons, and the two across it 1.69 each on average. These counts move charge from anions to cations, so they compare only between sites with like neighbours, and to about 0.03 electron. In our tests an imbalance of under 0.2 electron followed the gradient poorly.", "Where the asymmetry is near 1, Vzz's sign and axis say little.", "The remaining notes are on the crystal's structure and ground state.", "At its size, the gap in r²SCAN+rVV10 is typically 20 to 40% too narrow, by our tests, and can be under half the real one."]}, "run_times": {"this_property": ["r²SCAN+rVV10 single point with electric field gradients (11 atoms, 162 k-points): 31 s on 4 vCPUs (Intel Xeon).", "r²SCAN+rVV10 single point (11 atoms, 162 k-points): 29 s on 4 vCPUs (Intel Xeon).", "Together these used 4.0 vCPU-minutes."]}}